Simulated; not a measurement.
{"formula": "AsTeSe", "space_group": "C2/m", "property": "surface energy and band edges", "of": {"face": "(5 1 -2)", "termination": "As (out of AsTeSe), with TeSe (out of AsTeSe) at 0.17 Å and AsTeSe at 1.88 Å beneath it as cut"}, "method": {"name": "r²SCAN+rVV10 on a slab, with HSE06 for the band edges that are marked so", "program": "dft", "known_error": "In our tests on ten faces, ionisation energies were on average 0.4 eV off in HSE06 and 0.8 in r²SCAN, and up to 1.1 and 1.7 too low (MgO), and seven faces' affinities 0.3 and 0.4 eV off on average, and up to 0.9 and 1.2; the surface energy is untested."}, "notes": ["Layers, chains or molecules can stay where the learned potential left them, with forces under the limit, so the outer atoms' moves are unsure.", "The cut isn't flat, but goes round some atoms.", "The cut breaks 2.2 As–Se (2.81 Å) and 2.2 As–Te (2.87 Å) bonds per nm², for the two new faces together.", "The slab is bare and stoichiometric. A learned potential (PET-OMat) chose its cut and starting positions, from which r²SCAN+rVV10 relaxed it, with its middle held. A reconstruction may have been missed.", "The remaining notes are on the crystal's structure and ground state.", "The ground state's two gaps alone don't show whether spin–orbit coupling has inverted the bands.", "With spin–orbit coupling a gap in r²SCAN+rVV10 is usually too narrow, unless the bands are inverted, so it needn't be nearer the real one than the gap without."], "caution": "Some of these results are doubtful; see the notes after them.", "values": {"surface_energy_J_per_m2": 0.27, "ionisation_energy_eV": 4.61, "electron_affinity_eV": 4.28, "ionisation_energy_hse06_eV": 4.74, "electron_affinity_hse06_eV": 4.09, "gap_at_face_eV": 0.33, "tensile_surface_stress_averaged_over_directions_N_per_m": 0.2, "outer_atoms_move_out_from_slab_middle_A": {"As": -0.16}}, "structure": {"cell": {"a": 11.079, "b": 3.993, "c": 7.98, "beta": 106.28}, "sites": [["As", "4i", 0.1272, 0, 0.3415], ["Te", "4i", 0.373, 0, 0.9167], ["Se", "4i", 0.3496, 0, 0.4028]], "relaxed_in": "r²SCAN+rVV10", "starting_structure": "a calculated one from the Alexandria database", "slab": {"atoms": 54, "thickness_A": 16.9, "surface_cell": {"a": 8.58, "b": 11.29, "gamma": 68.6}}}, "ground_state": {"method": "r²SCAN+rVV10", "program": "dft", "energy_above_hull_meV_per_atom": 38, "magnetic_order": "none"}, "notes_on_the_results": {"notes": ["The values leave out spin–orbit coupling, which takes the crystal's gap from 0.33 to 0.15 eV, and can move both band edges. If it inverts the bands, the real face may have states that cross the gap.", "The remaining notes are on the crystal's structure and ground state.", "In r²SCAN+rVV10, a gap as narrow as this crystal's is often half the real one, or less."]}, "run_times": {"this_property": ["The learned potential PET-OMat, first guess at the structure, which DFT may not use (6 atoms): 7 s on 4 vCPUs (Intel Xeon).", "The learned potential PET-OMat, screening and relaxations of candidate slabs, 3 runs (at most 128 atoms): from 37 s (1 face) to 2.7 min (14 faces) on 16 vCPUs (Intel Xeon), summing to 4.0 min.", "r²SCAN+rVV10 relaxation in a fixed cell, 6 runs (cell with vacuum): from 22 s (24 atoms, 18 k-points, 4 steps) to 90 s (54 atoms, 6 k-points, 9 steps) on 16 vCPUs (AMD EPYC), summing to 5.5 min.", "r²SCAN+rVV10 single point, 8 runs (cell with vacuum): from 14 s (30 atoms, 6 k-points) to 53 s (54 atoms, 12 k-points) on 16 vCPUs (AMD EPYC), summing to 3.7 min.", "r²SCAN+rVV10 single point, 4 runs: from 16 s (18 atoms, 10 k-points, cell with vacuum) to 19 s (6 atoms, 216 k-points) on 4 vCPUs (AMD EPYC), summing to 70 s.", "r²SCAN+rVV10 single point with band energies, 3 runs (cell with vacuum): from 53 s (24 atoms, 32 k-points, bands at 35 k-points) to 97 s (54 atoms, 12 k-points, bands at 17 k-points) on 16 vCPUs (AMD EPYC), summing to 3.6 min.", "r²SCAN+rVV10 single point with band energies, 2 runs (6 atoms, bands at 1 k-point): 10 s (108 k-points) and 11 s (128 k-points) on 4 vCPUs (AMD EPYC).", "HSE06 single point with band energies, 2 runs (6 atoms, 108 k-points): 33 s (bands at 1 k-point) and 39 s (bands at 3 k-points) on 16 vCPUs.", "HSE06 single point, 3 runs (cell with vacuum): from 5.3 min (18 atoms, 10 k-points) to 51 min (36 atoms, 4 k-points) on 16 vCPUs (AMD EPYC), summing to 87 min.", "Together these used 28 vCPU-hours.", "These runs were for 3 cuts of its faces together."]}}